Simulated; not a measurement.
{"material": "amorphous Hf₇₅Nb₂₅ oxide", "nominal_atomic_percent": {"Hf": 24.0, "Nb": 8.0, "O": 68.0}, "how_its_cells_were_made": "The learned potential PET-MAD-S 1.6 cooled 6 melts of about 100 atoms (starting temperature 4300 to 4500 K) at 94 to 99 K/ps, with its pressure corrected to DFT's, to 45% of their starting temperature, and then to 300 K in a few ps. VASP, in r²SCAN+rVV10 without spin, then relaxed each glass's atoms and volume at 0 K. Springs kept the hot anions from pairing. So fast a quench leaves more disorder than a real glass has, and the composition may really crystallise or unmix.", "cell": "Number 1 of 6. One cell's values scatter about the glass's.", "atoms_in_the_cell": {"Hf": 24, "Nb": 8, "O": 68}, "structure": {"method": "A learned potential's quench, last relaxed in r²SCAN+rVV10 by our DFT code.", "cubic_cell_side_angstrom": 10.797, "positions_angstrom": {"Hf": [[2.89, 9.69, 5.15], [8.09, 7.14, 3.73], [9.75, 0.11, 9.48], [0.05, 8.74, 3.06], [7.93, 5.51, 0.7], [4.17, 1.82, 4.5], [2.09, 7.52, 8.12], [1.28, 1.43, 7.65], [7.06, 8.87, 8.18], [4.96, 6.76, 5.94], [4.82, 7.33, 10.05], [3.19, 7.4, 2.79], [10.72, 2.85, 0.36], [7.07, 1.85, 9.11], [2.15, 4.08, 5.94], [5.4, 3.62, 7.0], [2.68, 3.77, 2.01], [9.74, 7.08, 9.07], [10.66, 6.57, 6.05], [0.62, 1.15, 3.15], [0.6, 6.06, 0.93], [9.48, 9.98, 5.98], [2.02, 9.51, 0.28], [7.86, 1.32, 1.32]], "Nb": [[8.09, 8.72, 0.72], [2.91, 4.18, 9.4], [7.93, 2.41, 4.87], [4.85, 10.16, 1.93], [8.08, 5.16, 7.5], [10.03, 4.7, 3.58], [4.24, 0.45, 7.57], [5.44, 3.65, 0.47]], "O": [[2.28, 10.58, 6.86], [8.41, 0.84, 5.54], [10.38, 0.18, 7.49], [3.54, 3.16, 0.22], [7.7, 9.4, 6.43], [10.03, 5.43, 7.62], [10.57, 10.49, 4.3], [3.98, 6.41, 4.23], [0.58, 4.27, 2.31], [7.34, 3.58, 0.91], [2.4, 0.66, 4.12], [7.23, 7.19, 1.76], [1.88, 3.54, 8.03], [1.41, 7.98, 1.47], [3.32, 6.01, 9.24], [5.25, 9.97, 8.37], [3.07, 1.19, 8.78], [4.1, 9.22, 3.46], [1.7, 6.0, 6.88], [0.2, 8.07, 7.47], [8.82, 1.96, 10.23], [7.11, 3.73, 8.44], [7.44, 1.88, 3.11], [8.97, 10.44, 0.59], [1.55, 2.12, 1.6], [9.82, 1.77, 1.82], [5.95, 2.79, 5.14], [8.87, 8.87, 9.4], [6.08, 1.7, 0.02], [1.45, 4.29, 10.73], [3.66, 2.44, 6.42], [1.76, 8.27, 4.14], [0.96, 2.44, 5.99], [3.13, 8.5, 9.63], [0.7, 5.1, 4.84], [9.04, 5.75, 5.06], [6.58, 8.38, 10.33], [0.83, 6.8, 9.75], [9.8, 8.15, 4.93], [8.28, 7.16, 7.47], [4.89, 0.97, 2.82], [7.82, 0.11, 8.67], [9.81, 4.69, 0.42], [10.48, 6.64, 2.78], [5.54, 7.4, 8.12], [2.86, 3.37, 4.02], [4.72, 3.67, 9.04], [8.18, 5.75, 9.46], [4.82, 3.79, 2.18], [4.54, 0.07, 5.59], [8.35, 3.56, 6.32], [6.71, 10.2, 1.51], [5.74, 5.53, 0.07], [8.83, 8.82, 2.62], [2.58, 5.77, 1.71], [6.48, 7.39, 4.75], [0.37, 1.74, 9.52], [9.76, 2.91, 4.1], [9.43, 7.23, 0.4], [4.32, 8.11, 1.19], [3.59, 10.69, 0.7], [4.0, 4.97, 6.5], [0.63, 9.84, 9.83], [0.86, 10.33, 1.98], [3.43, 8.14, 6.51], [6.44, 5.36, 6.51], [8.32, 5.18, 2.81], [5.78, 1.63, 7.59]]}}, "density": {"method": "The volume that VASP's r²SCAN+rVV10 gave after the learned potential's quench.", "known_error": "It was 4% from the measured density (root mean square) in 45 oxide glasses and dense films.", "g_per_cm3": 8.07}, "thermal_conductivity": {"method": "Calculated by the harmonic theory of Allen and Feldman, in r²SCAN+rVV10 without spin, by our plane-wave PAW DFT code. That relaxed the cell's atoms again at its volume, to 0.003 eV/Å, and found its force constants by perturbation theory, at 500 eV and Γ. They were interpolated to 4×4×4 wavevectors, with the long-ranged forces of the Born charges. A mode's diffusivity sums its couplings to the others by the heat flux, and we gave that sum's delta function a Gaussian's standard deviation of 1.1 meV, which is four spacings of the lower half of the modes. The modes have Bose–Einstein statistics, and the structure is frozen at every temperature. Anharmonicity, the long free paths of sound waves, any electrons' heat and a film's interfaces are left out.", "known_error": "It usually reads low, and it failed its check on films. For about 55 bulk oxide glasses at room temperature, it gave a median 0.8 of the measured value, and 0.65 to 1.1 for eight in ten. About a quarter of those were measured as diffusivities, which we multiplied by our own heat capacities. For 19 oxide and nitride films the median was 0.8 too, but that range was 0.5 to 1.6, and it predicted the changes between one laboratory's films no better than assuming none. In–Zn and In–Ga–Zn oxides read 0.45 to 0.75, and no oxide of Hf or Zr could be checked. Other temperatures are nearly unchecked, and the cold values can be much lower still, as Si₃N₄'s was at 100 K.", "at_300_k_w_per_m_k": 0.817, "along_x_y_and_z_at_300_k_w_per_m_k": [0.827, 0.768, 0.855], "by_temperature_w_per_m_k": {"100 K": 0.395, "150 K": 0.547, "200 K": 0.664, "250 K": 0.752, "300 K": 0.817, "400 K": 0.899, "500 K": 0.946, "600 K": 0.974}}, "dielectric_response": {"method": "Perturbation theory in r²SCAN+rVV10 by our DFT code, on a shifted 2×2×2 mesh, with the ions' part from the harmonic modes at Γ. One soft mode can dominate that part in a cell.", "known_error": "These weren't themselves checked against measurements. In 356 oxide cells both constants were a median 2% above those of a method in VASP, whose static constant erred by about 25% against measured oxides. That one was 1.6 to 1.8 times too high for five of nine films with much La or Zr, and only 0.4 to 0.6 of the four highest measured constants, those of Nb₂O₅, SrTa₂O₆, LaLuO₃ and a bismuth borate.", "electronic_dielectric_constant": 4.51, "static_dielectric_constant": 19.1, "mean_born_charges_e": {"Hf": 5.11, "Nb": 5.76, "O": -2.48}}, "run_times": ["r²SCAN+rVV10 relaxation, perturbation theory with a field and Allen–Feldman sums in our DFT code (100 atoms): 693 s on 16 vCPUs (AMD EPYC)."]}